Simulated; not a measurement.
{"formula": "Sr8BiSb5", "space_group": "I-4", "property": "relaxed structure and formation energy", "method": {"name": "r²SCAN+rVV10", "program": "our DFT code"}, "notes": ["A learned potential took the relaxation's first steps, and DFT finished it. No distortion of lower symmetry was looked for, except any that an order of spins or orbitals brings, so the crystal may be unstable against one.", "The values with spin–orbit coupling rest on a further run, with no atom moved. All the others leave it out. In our tests on six compounds, our DFT code and VASP differed by 0.01 eV per atom on average in the coupling's effect on the formation energy.", "The hull is built from a list of measured and predicted phases of these elements, in the same method. Most of those were relaxed by a learned potential and then loosely by DFT, which in a few left the potential's cell as it was.", "Without spin–orbit coupling, which lowers free atoms of Tl, Pb, Bi and Po, the cohesive energy is too high.", "The states at the Fermi level are averaged over about 0.1 eV.", "A label such as Sr1 counts that element's sites, in the structure's order.", "Our list of phases has no other structure of this formula, so none was compared."], "caution": "Some of these results are doubtful; see the notes after them.", "values": {"formation_energy_eV_per_atom": -1.209, "energy_above_hull_meV_per_atom": 29, "cohesive_energy_eV_per_atom": 3.5, "band_gap_eV": 0.0, "states_at_fermi_level_per_eV_per_atom": 0.81, "unenhanced_sommerfeld_coefficient_mJ_per_K2_per_mol_of_atoms": 1.92, "density_g_per_cm3": 5.09, "volume_Å3_per_atom": 35.4, "magnetic_order": "none", "formation_energy_with_spin_orbit_eV_per_atom": -1.219, "band_gap_with_spin_orbit_eV": 0.0, "states_at_fermi_level_with_spin_orbit_per_eV_per_atom": 0.5, "dimensions_of_bonding": 3, "is_polar": false, "nearest_neighbours_Å": {"Sr–Sb": 3.32, "Sr–Bi": 3.38}, "neighbours": {"Sr1": "5 Sb at 3.32 to 3.58 Å, 1 Bi at 3.60 Å and 3 Sr (1 at 3.80, 1 at 3.84 and 1 at 3.86 Å)", "Sr2": "5 Sb at 3.33 to 3.56 Å, 1 Bi at 3.38 Å and 3 Sr (1 at 3.76, 1 at 3.80 and 1 at 3.84 Å)", "Bi": "8 Sr (4 at 3.38 and 4 at 3.60 Å)", "Sb1": "8 Sr (4 at 3.33 and 4 at 3.54 Å)", "Sb2": "8 Sr at 3.32 to 3.58 Å"}, "lowest_mixture_of_other_formulas": [{"formula": "Sr4Sb3", "space_group": "Pbam", "share_of_atoms": 0.833, "formation_energy_eV_per_atom": -1.261, "structure_is_from": "OQMD"}, {"formula": "Sr4Bi3", "space_group": "Pbam", "share_of_atoms": 0.167, "formation_energy_eV_per_atom": -1.121, "structure_is_by_analogy": true}], "energy_above_that_mixture_meV_per_atom": 29}, "structure": {"cell": {"a": 9.979, "c": 9.954}, "sites": [["Sr", "8g", 0.0734, 0.1788, 0.3049], ["Sr", "8g", 0.0739, 0.3266, 0.9483], ["Bi", "2a", 0, 0, 0], ["Sb", "2c", 0, 0.5, 0.25], ["Sb", "8g", 0.1263, 0.2503, 0.6268]], "relaxed_in": "r²SCAN+rVV10", "before_relaxation": {"source": "a calculated one from the Alexandria database", "space_group": "I-4", "cell": {"a": 10.063, "c": 10.038}, "sites": [["Sr", "8g", 0.073, 0.1798, 0.3061], ["Sr", "8g", 0.0732, 0.3265, 0.948], ["Bi", "2a", 0, 0, 0], ["Sb", "2c", 0, 0.5, 0.25], ["Sb", "8g", 0.1265, 0.2503, 0.6273]]}}, "notes_on_the_results": {"notes": ["The formation energy is relative to fcc Sr (ferromagnetic in r²SCAN+rVV10, unlike the real metal; the moments lower that metal by about 8 meV per Sr atom), rhombohedral Bi and rhombohedral Sb.", "The Sr₄Bi₃ in the mixture lies 22 meV per atom below a measured form, which is in space group I-43d (COD 4344124).", "The relaxed crystal is itself among the listed phases, one from Alexandria.", "No moments survive from a start with parallel spins.", "Its Fermi level lies about 0.6 eV below a gap of about 1.6 eV, with 2 holes between them for every 14 atoms.", "Spin–orbit coupling's change in the states at the Fermi level is so large that it may come from a sharp peak in the density of states, and is then unreliable."], "on_the_method": {"known_error": "On compounds with a large volume per atom in our tests, it missed measured formation enthalpies by 0.06 eV per atom and volumes by 1.7% on average. Its competing phases and elements may have used any of our builds. Put on one zero, their energies agreed within 0.13 meV per atom in nine of ten, but about one magnetic run in fifty ended in another state."}}, "run_times": {"relaxation_and_ground_state": ["The learned potential PET-MAD, first guess at the structure, which DFT may not use (14 atoms): 20 s on 4 vCPUs (AMD EPYC).", "Our DFT code, r²SCAN+rVV10 single point, 2 runs (14 atoms): 18 s (4×4×4 k-mesh, light settings) and 30 s (3×3×3 k-mesh, spin-polarised) on 4 vCPUs (AMD EPYC).", "Our DFT code, r²SCAN+rVV10 single point (14 atoms, 4×4×4 k-mesh, spin-polarised, light settings): 12 s on 16 vCPUs (AMD EPYC).", "Our DFT code, r²SCAN+rVV10 relaxation, 2 runs (14 atoms): 18 s (72 k-points, 5 steps) and 19 s (192 k-points, 2 steps) on 16 vCPUs (AMD EPYC).", "Our DFT code, r²SCAN+rVV10 single point with band energies (14 atoms, 96 k-points, bands at 89 k-points): 27 s on 16 vCPUs (AMD EPYC).", "Our DFT code, r²SCAN+rVV10 single point with density of states (14 atoms, 32 k-points, 256-point k-mesh for the density of states): 15 s on 16 vCPUs (AMD EPYC).", "Our DFT code, r²SCAN+rVV10+SOC single point with density of states (14 atoms, 32 k-points, 256-point k-mesh for the density of states): 43 s on 16 vCPUs (AMD EPYC).", "Together these used 40 vCPU-minutes."]}}